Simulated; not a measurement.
{"formula": "CaFe4Ga8", "space_group": "I4/mmm", "property": "magnetic ground state among collinear orders", "method": {"name": "r²SCAN", "program": "dft", "known_error": "On metals of V to Ni other than oxides and halides in our tests, it told rightly whether a magnet has a net moment or is an antiferromagnet in 82 of 96, made strong magnets' net moments 14% too large on average, and gave moments to 13 of 22 that have no magnetic order. Its competing phases and elements may have used any of our builds. Put on one zero, their energies agreed within 0.13 meV per atom in nine of ten, but about one magnetic run in fifty ended in another state."}, "notes": ["The moments are spins alone, and a site's is that within a sphere whose radius is about 0.4 of its atom's shortest bond.", "A label such as Ga1 counts that element's sites, in the structure's order.", "Moments that are too large can reverse the polarisation's sign, as they do in iron.", "r²SCAN puts the magnetic metals Cr, Fe and Co too low in energy beside many of their compounds, so one that has been made can seem unstable, most of all where that element is among its competing phases.", "In our tests r²SCAN made most magnetic metals' net moments too large, a few by over half. A weak moment can be several times too large, and even a large one may not be real."], "caution": "Some of these results are doubtful; see the notes after them.", "values": {"magnetic_order": "ferromagnetic", "kind_of_order_is_decided_in_this_method": true, "net_moment_μB_per_formula_unit": 8.9, "magnetisation_T": 0.53, "site_moments_μB": {"Ca": -0.04, "Fe": 2.4, "Ga1": -0.04, "Ga2": -0.04}, "spin_polarisation_at_fermi_level_percent": -39, "list_of_orders": [{"order": "parallel spins", "energy_meV_per_magnetic_atom": 0}, {"order": "spins opposed in none of the Fe–Fe pairs at 2.54 Å, 1/4 at 4.38 Å and half at 6.20 Å", "energy_meV_per_magnetic_atom": 14.2}, {"order": "spins opposed in none of the Fe–Fe pairs at 2.54 Å, half at 4.38 Å and half at 6.20 Å", "energy_meV_per_magnetic_atom": 19.9}, {"order": "spins opposed in none of the Fe–Fe pairs at 2.54 Å, half at 4.38 Å and all at 6.20 Å", "energy_meV_per_magnetic_atom": 27}, {"order": "spins opposed in all of the Fe–Fe pairs at 2.54 Å, all at 4.38 Å and none at 6.20 Å", "energy_meV_per_magnetic_atom": 191}]}, "structure": {"cell": {"a": 8.768, "c": 5.072}, "sites": [["Ca", "2a", 0, 0, 0], ["Fe", "8f", 0.25, 0.25, 0.25], ["Ga", "8i", 0.3333, 0, 0], ["Ga", "8j", 0.2701, 0.5, 0]], "relaxed_in": "r²SCAN", "starting_structure": "a calculated one from the Alexandria database"}, "ground_state": {"method": "r²SCAN", "program": "dft", "energy_above_hull_meV_per_atom": 39}, "notes_on_the_results": {"notes": ["By their coarse meshes of k-points, the list's energies can be several meV off.", "The polarisation is averaged over about 0.1 eV, and is negative since it favours the minority spin.", "This is the lowest state found from 11 collinear starts. The list's distances and energies, per Fe, are from rougher runs with fewer k-points, on the structure relaxed from parallel spins. With the two compared states relaxed and with the full k-points, the best other state of short period (spins opposed in none of the pairs at 2.54 Å, half at 4.38 Å and all at 6.20 Å) lies 22 meV per Fe higher. An order that turns over less often, as with two layers up and two down, or unevenly, as with one spin in four, lies closer to parallel spins, at +10.6 meV per Fe with the full k-points, but isn't counted as the best other state. At least one more order whose period is longer than the shortest in its direction lies closer too, and isn't counted either. The list leaves out further states, from +40 up."]}}